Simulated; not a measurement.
{"formula": "RuSbTe", "space_group": "P2_1", "property": "Mössbauer parameters", "of": {"nucleus": "99Ru"}, "method": {"name": "r²SCAN", "program": "dft", "known_error": "In our tests its isomer shifts missed 11 measured ones by 0.06 mm/s on average, of a range of 1.9."}, "notes": ["The parameters are for atoms at rest. Velocities are for the γ ray of 89.4 keV. The coupling is eQVzz, for the excited level's tabulated quadrupole moment Q of +231 mb (Stone, IAEA, INDC(NDS)-0833, 2021). A site's number counts its element's sites in the structure's order.", "The isomer shift is against Ru metal, from the density at the nucleus by a straight line that is fitted to the measured shifts of 11 sites. Four of those are complex ions, which we calculated in salts of our own choice. We haven't compared this nucleus's calculated couplings with measured ones.", "Spin–orbit coupling is left out, which can move the gradients at and beside Sb and Te. In our tests it moved some heavy elements' by next to nothing, and Bi's in Bi₂Se₃ by over half.", "Where the asymmetry is near 1, the signs and Vzz's axis say little."], "caution": "The crystal's structure or ground state is in some doubt; see the notes after the results.", "values": {"sites": {"Ru1": {"isomer_shift_mm_per_s": -0.55, "quadrupole_coupling_mm_per_s": -0.51, "Vzz_1e21_V_per_m2": -6.62, "asymmetry": 0.84, "Vzz_axis": "along its bonds to Sb and Te"}, "Ru2": {"isomer_shift_mm_per_s": -0.55, "quadrupole_coupling_mm_per_s": 0.41, "Vzz_1e21_V_per_m2": 5.35, "asymmetry": 0.87, "Vzz_axis": "at 71° to its shortest bond (to Te)"}}, "mean_isomer_shift_mm_per_s": -0.55}, "structure": {"cell": {"a": 6.656, "b": 6.569, "c": 6.74, "beta": 114.35}, "sites": [["Ru", "2a", 0.223, 0, 0.4596], ["Ru", "2a", 0.2279, 0.5, 0.9573], ["Sb", "2a", 0.1496, 0.8532, 0.0784], ["Sb", "2a", 0.3554, 0.3592, 0.3706], ["Te", "2a", 0.1552, 0.6339, 0.5729], ["Te", "2a", 0.352, 0.1285, 0.8739]], "relaxed_in": "r²SCAN", "starting_structure": "a calculated one from the Alexandria database"}, "ground_state": {"method": "r²SCAN", "program": "dft", "energy_above_hull_meV_per_atom": 11, "magnetic_order": "none"}, "notes_on_the_results": {"notes": ["By Löwdin's projections, Ru1's d orbitals hold 7.58 electrons, and dxy + dx²−y² − (dxz + dyz)/2 − dz² is −0.17, with z along the axis of Vzz; Ru2's d orbitals hold 7.59 electrons, and dxy + dx²−y² − (dxz + dyz)/2 − dz² is +0.09, with z along the axis of Vzz. These counts move charge from anions to cations, so they compare only between sites with like neighbours, and to about 0.03 electron. A positive imbalance makes Vzz more positive, but uneven p orbitals, which aren't counted, often outweigh it.", "The remaining notes are on the crystal's structure and ground state.", "The crystal lies 11 meV per atom above another structure of this formula, one from our own calculations in space group P2_1/c.", "Without spin–orbit coupling, a narrow gap in r²SCAN of a compound of Sb, Te, Hg or Tl can be too wide as well as too narrow."]}, "run_times": {"this_property": ["r²SCAN single point with electric field gradients (12 atoms, 150 k-points): 40 s on 4 vCPUs (AMD EPYC).", "r²SCAN single point (12 atoms, 150 k-points): 64 s on 4 vCPUs (AMD EPYC).", "Together these used 6.9 vCPU-minutes."]}}